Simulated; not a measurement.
{"formula": "K3Na8Fe(NO3)2(SO4)6·6H2O", "space_group": "R-3", "property": "one free layer's structure and bands, and the energy to peel it off the crystal", "method": {"name": "r²SCAN+U+rVV10 (U = 2.5 eV on Fe), with HSE06 for the gap that is marked so", "program": "dft", "known_error": "Layers with moments or a Hubbard U are all but untested against measurement, and in our tests of r²SCAN+rVV10 on others its exfoliation energies lay within the wide scatter of measurements for three crystals and 35% under the one measurement for a fourth, the gaps of 11 monolayers were on average a fifth narrower than tunnelling spectra give on a substrate (which itself narrows them), and the ionisation energies of three dichalcogenides were within 0.15 eV of the usual values on a substrate, so that with the narrow gaps their affinities came out 0.4 to 0.6 eV too large, while wide-gap BN's ionisation energy was 1.5 eV too small. Those tests were all without HSE06."}, "notes": ["The layers touch through hydrogen atoms and may be held by hydrogen bonds, which hold none of the crystals in our tests.", "The layer's gap and levels depend on the Hubbard U, and on the program: in our tests on three such layers, two programs' gaps differed by 0.03 to 0.5 eV.", "The layer's values leave out spin–orbit coupling.", "The free layer keeps the order of spins that it has within the crystal, and no other was tried.", "The shortest contact between the crystal's layers is H–O.", "The layer was relaxed with about 14 Å of vacuum between its images, keeping its symmetry, and wasn't tested for distortions or unstable vibrations. Its cell is converged to about 0.3% by its stress, with any steps made between relaxations in fixed cells.", "The space group and the ground state are the bulk crystal's, as are the sizes of the errors in the later notes, though their warnings about the method hold for the layer too.", "The remaining notes are on the crystal's structure and ground state.", "In our tests on oxides, the gap in r²SCAN with a U missed measured ones by 0.5 eV on average, and was about as often too wide as too narrow.", "r²SCAN+U+rVV10 can choose the wrong magnetic order, or give one to a crystal that really has none."], "caution": "Some of these results are doubtful; see the notes after them.", "values": {"exfoliation_energy_meV_per_Å2": null, "exfoliation_energy_without_relaxing_the_layer_meV_per_Å2": 72.2, "layer_band_gap_eV": null, "layer_spacing_in_the_crystal_Å": 8.24, "shortest_contact_between_layers_Å": 1.75}, "structure": {"free_layer": {"layer_group_in_its_standard_setting": "p-3", "cell": {"a": 10.725, "b": 10.725, "gamma": 120.0}, "columns": ["element", "x", "y", "height_Å", "moment_within_its_sphere_μB"], "atoms": [["K", 0.0, 0.5, 0.0, 0.0], ["K", 0.5, 0.0, 0.0, 0.0], ["K", 0.5, 0.5, 0.0, 0.0], ["Na", 0.0, 0.0, -3.18, 0.0], ["Na", 0.1742, 0.813, -2.119, 0.0], ["Na", 0.187, 0.3612, -2.119, 0.0], ["Na", 0.6388, 0.8258, -2.119, 0.0], ["Na", 0.3612, 0.1742, 2.119, 0.0], ["Na", 0.813, 0.6388, 2.119, 0.0], ["Na", 0.8258, 0.187, 2.119, 0.0], ["Na", 0.0, 0.0, 3.18, 0.0], ["Fe", 0.0, 0.0, 0.0, 4.05], ["N", 0.3333, 0.6667, -2.264, 0.0], ["N", 0.6667, 0.3333, 2.264, 0.0], ["H", 0.0487, 0.7934, -5.026, 0.0], ["H", 0.2066, 0.2553, -5.026, 0.0], ["H", 0.7447, 0.9513, -5.026, 0.0], ["H", 0.275, 0.2486, -3.67, 0.0], ["H", 0.7514, 0.0265, -3.67, 0.0], ["H", 0.9736, 0.725, -3.67, 0.0], ["H", 0.0265, 0.275, 3.67, 0.0], ["H", 0.2486, 0.9736, 3.67, 0.0], ["H", 0.725, 0.7514, 3.67, 0.0], ["H", 0.2553, 0.0487, 5.026, 0.0], ["H", 0.7934, 0.7447, 5.026, 0.0], ["H", 0.9513, 0.2066, 5.026, 0.0], ["S", 0.3218, 0.168, -1.432, 0.0], ["S", 0.832, 0.1538, -1.432, 0.0], ["S", 0.8462, 0.6782, -1.432, 0.0], ["S", 0.1538, 0.3218, 1.432, 0.0], ["S", 0.168, 0.8462, 1.432, 0.0], ["S", 0.6782, 0.832, 1.432, 0.0], ["O", 0.0357, 0.8172, -4.132, 0.0], ["O", 0.1828, 0.2186, -4.132, 0.0], ["O", 0.7814, 0.9643, -4.132, 0.0], ["O", 0.1984, 0.5979, -2.27, 0.0], ["O", 0.3996, 0.8016, -2.27, 0.0], ["O", 0.4021, 0.6004, -2.27, 0.0], ["O", 0.3811, 0.3009, -2.24, 0.01], ["O", 0.6991, 0.0801, -2.24, 0.01], ["O", 0.9199, 0.6189, -2.24, 0.01], ["O", 0.3277, 0.052, -2.133, 0.01], ["O", 0.7242, 0.6723, -2.133, 0.01], ["O", 0.948, 0.2758, -2.133, 0.01], ["O", 0.1626, 0.1237, -1.244, 0.07], ["O", 0.8762, 0.0389, -1.244, 0.07], ["O", 0.9611, 0.8374, -1.244, 0.07], ["O", 0.3939, 0.1984, -0.13, 0.0], ["O", 0.8016, 0.1955, -0.13, 0.0], ["O", 0.8045, 0.6061, -0.13, 0.0], ["O", 0.1955, 0.3939, 0.13, 0.0], ["O", 0.1984, 0.8045, 0.13, 0.0], ["O", 0.6061, 0.8016, 0.13, 0.0], ["O", 0.0389, 0.1626, 1.244, 0.07], ["O", 0.1237, 0.9611, 1.244, 0.07], ["O", 0.8374, 0.8762, 1.244, 0.07], ["O", 0.052, 0.7242, 2.133, 0.01], ["O", 0.2758, 0.3277, 2.133, 0.01], ["O", 0.6723, 0.948, 2.133, 0.01], ["O", 0.0801, 0.3811, 2.24, 0.01], ["O", 0.3009, 0.9199, 2.24, 0.01], ["O", 0.6189, 0.6991, 2.24, 0.01], ["O", 0.5979, 0.3996, 2.27, 0.0], ["O", 0.6004, 0.1984, 2.27, 0.0], ["O", 0.8016, 0.4021, 2.27, 0.0], ["O", 0.2186, 0.0357, 4.132, 0.0], ["O", 0.8172, 0.7814, 4.132, 0.0], ["O", 0.9643, 0.1828, 4.132, 0.0]], "relaxed_in": "r²SCAN+U+rVV10 (U = 2.5 eV on Fe)"}, "bulk_crystal": {"cell": {"a": 10.745, "c": 24.734}, "sites": [["K", "9d", 0.5, 0, 0.5], ["Na", "6c", 0, 0, 0.3728], ["Na", "18f", 0.0251, 0.5031, 0.7423], ["Fe", "3b", 0, 0, 0.5], ["N", "6c", 0, 0, 0.0723], ["H", "18f", 0.0293, 0.7938, 0.693], ["H", "18f", 0.0612, 0.229, 0.6939], ["S", "18f", 0.0104, 0.498, 0.1109], ["O", "18f", 0.0045, 0.3924, 0.9193], ["O", "18f", 0.0281, 0.7439, 0.2522], ["O", "18f", 0.0554, 0.5251, 0.8354], ["O", "18f", 0.0465, 0.1631, 0.4496], ["O", "18f", 0.0638, 0.1348, 0.9279], ["O", "18f", 0.093, 0.8728, 0.6691]], "relaxed_in": "r²SCAN+U+rVV10 (U = 2.5 eV on Fe)", "starting_structure": "a measured one from the Crystallography Open Database"}}, "ground_state": {"method": "r²SCAN+U+rVV10", "program": "dft", "energy_above_hull_meV_per_atom": 0, "magnetic_order": "ferromagnetic", "kind_of_order_is_decided_in_this_method": false}, "notes_on_the_results": {"notes": ["As the free layer relaxes it breaks or forms bonds (H–Na goes from 2.90 to 2.43 Å), so it's no longer the crystal's layer. So the relaxed layer's figures are unreliable, and none is given as a value. Its structure is given as its runs left it.", "The layer changes its shape when it's freed, with atoms moving by up to 1.5 Å.", "Where the edges lie is less sure than the gap, since other valleys may come close.", "In HSE06, by the DFT code, at the same positions and without spin–orbit coupling, the layer's gap is 3.78 eV. The crystal's gap in HSE06 is 3.77 eV.", "The remaining notes are on the crystal's structure and ground state.", "The magnetic order is undecided, since the lowest states are too close to rank with confidence. The spins lie 10.3 Å or more apart and hardly couple, so they would be paramagnetic at all but the lowest temperatures."]}, "run_times": {"this_property": ["r²SCAN+U+rVV10 single point, 4 runs (68 atoms, spin-polarised): from 26 s (9 k-points, cell with vacuum) to 56 s (36 k-points) on 16 vCPUs (AMD EPYC), summing to 2.7 min.", "r²SCAN+U+rVV10 relaxation in a fixed cell, 3 runs (68 atoms, 9 k-points, spin-polarised, cell with vacuum): from 68 s (9 steps) to 91 s (14 steps) on 16 vCPUs (AMD EPYC), summing to 3.9 min.", "r²SCAN+U+rVV10 single point with band energies, 2 runs (68 atoms, 9 k-points, bands at 8 k-points, spin-polarised, cell with vacuum): 54 to 55 s each on 16 vCPUs (AMD EPYC).", "HSE06 single point with band energies (68 atoms, 4 k-points, bands at 1 k-point, spin-polarised, cell with vacuum): 68 s on 32 vCPUs (AMD EPYC).", "HSE06 single point (68 atoms, 2×2×2 k-mesh, spin-polarised): 38 s on 32 vCPUs (AMD EPYC).", "Together these used 3.2 vCPU-hours."]}}